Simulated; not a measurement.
{"formula": "CaMg2MoN4", "space_group": "Pmn2_1", "property": "effective masses", "method": {"name": "r²SCAN without spin–orbit coupling or phonons, as the bare bands' conductivity masses, averaged over each edge's carriers at 300 K", "program": "The DFT code and BoltzTraP2 26.3.1", "known_error": "We have no test on bands as narrow as its holes', whose masses depend strongly on the functional, and whose real carriers often hop as small polarons, while in our tests the electrons' masses of 12 semiconductors were 8% off HSE06's."}, "notes": ["A carrier's mass is the harmonic mean over directions.", "The distance to the next band is the least at one k-point, among the states within 0.1 eV of the edge.", "Coordinates of k are in the reciprocal axes of the conventional cell.", "The remaining notes are on the crystal's structure and ground state.", "The gap in r²SCAN is typically 20 to 30% too narrow, by our tests."], "structure": {"cell": {"a": 7.186, "b": 5.843, "c": 5.317}, "sites": [["Ca", "2a", 0, 0.1676, 0], ["Mg", "4b", 0.2464, 0.3306, 0.4831], ["Mo", "2a", 0, 0.8128, 0.4731], ["N", "2a", 0, 0.1317, 0.5379], ["N", "2a", 0, 0.7837, 0.1267], ["N", "4b", 0.2117, 0.6689, 0.5936]], "relaxed_in": "r²SCAN", "starting_structure": "a calculated one from the Alexandria database"}, "values": {"electron_mass_mₑ": 2.3, "electron_masses_by_direction_mₑ": {"along a": 1.5, "along c": 1.9, "along b": 10}, "electron_density_of_states_mass_mₑ": 6.0, "effective_density_of_conduction_states_at_300_K_per_cm3": 3.7e+20, "conduction_bottom_at": "near k = (0.5, 0.2, 0.5)", "distance_to_the_next_conduction_band_eV": 0.0, "hole_mass_mₑ": 3.6, "hole_masses_by_direction_mₑ": {"along a": 3.1, "along b": 3.1, "along c": 5.8}, "hole_density_of_states_mass_mₑ": 5.7, "effective_density_of_valence_states_at_300_K_per_cm3": 3.4e+20, "valence_top_at": "zone-boundary point k = (0, 0.5, 0)", "distance_to_the_next_valence_band_eV": 0.01}, "ground_state": {"method": "r²SCAN", "program": "dft", "energy_above_hull_meV_per_atom": 1, "magnetic_order": "none"}, "notes_on_the_results": {"notes": ["Two bands meet at the conduction bottom."]}, "run_times": {"this_property": ["r²SCAN single point with band energies, 2 runs (16 atoms, 48 k-points): 13 s (bands at 1 k-point) and 27 s (bands at 54 k-points) on 4 vCPUs (AMD EPYC).", "r²SCAN single point with band energies, 5 runs (16 atoms, 48 k-points): from 13 s (bands at 64 k-points) to 24 s (bands at 320 k-points) on 16 vCPUs (AMD EPYC), summing to 95 s.", "BoltzTraP2, band interpolation and Boltzmann transport (16 atoms, 10 bands, 610 irreducible k-points): 23 s on 4 vCPUs (Intel Xeon).", "Together these used 30 vCPU-minutes."]}}